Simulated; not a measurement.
{"formula": "Ta2AuZn", "space_group": "Cmm2", "property": "relaxed structure and formation energy", "method": {"name": "r²SCAN", "program": "our DFT code", "known_error": "On alloys and other crystals with few anions or none in our tests, it missed measured formation enthalpies by 0.05 eV per atom and volumes by 1.5% on average. Its competing phases and elements may have used any of our builds. Put on one zero, their energies agreed within 0.13 meV per atom in nine of ten, but about one magnetic run in fifty ended in another state."}, "notes": ["A learned potential took the relaxation's first steps, and DFT finished it. No distortion of lower symmetry was looked for, except any that an order of spins or orbitals brings, so the crystal may be unstable against one.", "The values with spin–orbit coupling rest on a further run, with no atom moved. All the others leave it out. In our tests on six compounds, our DFT code and VASP differed by 0.01 eV per atom on average in the coupling's effect on the formation energy.", "The hull is built from a list of measured and predicted phases of these elements, in the same method. Most of those were relaxed by a learned potential and then loosely by DFT, which in a few left the potential's cell as it was.", "In our tests the cohesive energies of 22 transition metals missed by 0.4 eV per atom on average, and a compound carries its elements' errors in proportion.", "The states at the Fermi level are averaged over about 0.1 eV.", "A label such as Ta1 counts that element's sites, in the structure's order.", "The formation energy is relative to bcc Ta, fcc Au and hcp Zn.", "Our list of phases has no other structure of this formula, so none was compared."], "structure": {"cell": {"a": 3.667, "b": 4.29, "c": 8.532}, "sites": [["Ta", "2a", 0, 0, 0], ["Ta", "2b", 0, 0.5, 0.2654], ["Au", "2a", 0, 0, 0.5217], ["Zn", "2b", 0, 0.5, 0.7563]], "relaxed_in": "r²SCAN", "before_relaxation": {"source": "a calculated one from the Alexandria database", "space_group": "Cmm2", "cell": {"a": 3.606, "b": 4.378, "c": 8.736}, "sites": [["Ta", "2a", 0, 0, 0], ["Ta", "2b", 0, 0.5, 0.2581], ["Au", "2a", 0, 0, 0.515], ["Zn", "2b", 0, 0.5, 0.7552]]}}, "values": {"formation_energy_eV_per_atom": -0.091, "energy_above_hull_meV_per_atom": 79, "cohesive_energy_eV_per_atom": 5.29, "band_gap_eV": 0.0, "states_at_fermi_level_per_eV_per_atom": 0.59, "unenhanced_sommerfeld_coefficient_mJ_per_K2_per_mol_of_atoms": 1.39, "density_g_per_cm3": 15.45, "volume_Å3_per_atom": 16.78, "magnetic_order": "none", "formation_energy_with_spin_orbit_eV_per_atom": -0.102, "band_gap_with_spin_orbit_eV": 0.0, "states_at_fermi_level_with_spin_orbit_per_eV_per_atom": 0.59, "dimensions_of_bonding": 3, "is_polar": true, "nearest_neighbours_Å": {"Au–Zn": 2.71, "Ta–Zn": 2.77, "Ta–Ta": 2.82}, "neighbours": {"Ta1": "4 Zn (2 at 2.77 and 2 at 2.99 Å) and 8 Ta (4 at 2.82, 2 at 2.91 and 2 at 3.12 Å) [cuboctahedron]", "Ta2": "8 Ta (4 at 2.82, 2 at 2.91 and 2 at 3.12 Å) and 4 Au (2 at 2.85 and 2 at 3.06 Å) [cuboctahedron]", "Au": "4 Zn (2 at 2.71 and 2 at 2.93 Å), 4 Au at 2.82 Å and 4 Ta (2 at 2.85 and 2 at 3.06 Å) [cuboctahedron]", "Zn": "4 Au (2 at 2.71 and 2 at 2.93 Å), 4 Ta (2 at 2.77 and 2 at 2.99 Å) and 4 Zn at 2.82 Å [cuboctahedron]"}, "lowest_mixture_of_other_formulas": [{"formula": "Ta3Au2", "space_group": "I4/mmm", "share_of_atoms": 0.53, "formation_energy_eV_per_atom": -0.172, "structure_is_by_analogy": true}, {"formula": "Ta6Zn7", "space_group": "R-3m", "share_of_atoms": 0.394, "formation_energy_eV_per_atom": -0.154, "structure_is_from": "the Materials Project"}, {"formula": "AuZn", "space_group": "P2_13", "share_of_atoms": 0.076, "formation_energy_eV_per_atom": -0.232, "structure_is_by_analogy": true}], "energy_above_that_mixture_meV_per_atom": 79}, "notes_on_the_results": {"notes": ["The AuZn in the mixture lies 10 meV per atom below a measured form, which is in space group Pm-3m (COD 1510322).", "No lower state came from starting with parallel spins."]}, "run_times": {"relaxation_and_ground_state": ["The learned potential PET-MAD, first guess at the structure, which DFT may not use (4 atoms): 15 s on 4 vCPUs (AMD EPYC).", "Our DFT code, r²SCAN single point, 4 runs (4 atoms): from 9 s (128 k-points, spin-polarised) to 18 s (484 k-points, spin-polarised, light settings) on 4 vCPUs (AMD EPYC), summing to 51 s.", "Our DFT code, r²SCAN relaxation (4 atoms, 576 k-points, 7 steps): 26 s on 4 vCPUs (AMD EPYC).", "Our DFT code, r²SCAN relaxation (4 atoms, 3,240 k-points, 6 steps): 25 s on 16 vCPUs (AMD EPYC).", "Our DFT code, r²SCAN single point with band energies (4 atoms, 726 k-points, bands at 559 k-points): 21 s on 4 vCPUs (AMD EPYC).", "Our DFT code, r²SCAN single point with density of states (4 atoms, 2,000 k-points): 36 s on 4 vCPUs (AMD EPYC).", "Our DFT code, r²SCAN+SOC single point with density of states (4 atoms, 2,000 k-points): 38 s on 16 vCPUs (AMD EPYC).", "Together these used 27 vCPU-minutes."]}}